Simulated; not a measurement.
{"what": "The passage of one Hf atom through monolayer 1H-MoS₂ with a vacancy of one Mo and three of its S neighbours (cut from the upper face).", "series": ["Metals through monolayer 1H-MoS₂ with a vacancy of one Mo and three of its S neighbours (cut from the upper face) (the metal changes)", "Hf through openings in monolayer 1H-MoS₂ (the opening changes)"], "method": "Plane-wave PAW DFT in our DFT code, with a smooth cutoff about 450 eV, Gaussian smearing of 0.01 eV, a dipole correction and a search for lower electronic states at each minimum and top. Structures, and every value that names no other method, are from r²SCAN+rVV10 on Γ alone, at its own lattice constant. The values of HSE06+rVV10, rev-vdW-DF2, RPBE are single points at those structures, and not their own minima or saddles. HSE06's rVV10 has our DFT code's own fitted damping. RPBE has no dispersion. Each value under energies includes the change that r²SCAN+rVV10 gave on a Γ-centred 3×3 k-mesh. The periodic cell is neutral, with one guest, and the sheet free-standing, with no substrate, metal film or field. Energies are static, with no zero-point or thermal terms, and with collinear spin and no spin–orbit coupling.", "search": "The learned potential PET-MAD-S 1.6 proposed the structures: it dropped the atom on up to ten spots of each face (or of one, where they're alike) and put it at 16 random places in the sheet, all within 2.4 Å of the defect's middle. The minima and tops given here were then relaxed in r²SCAN+rVV10, with every atom free and the cell fixed, the tops by a climbing elastic band. The atom was also dropped into the widest channel in r²SCAN+rVV10 itself. The path is the lowest over all those hops, which may be joined through copies by symmetry. Hops that looked far lower than the highest weren't climbed. No path was tried on which the atom stays behind in place of one of the sheet's, so a lower route may exist. The landings and the path were chosen on the coarser k-mesh. In choosing the deepest minimum, one more within 0.15 eV of the lowest was also compared on the finer one.", "lab_check": "The barriers are unchecked, as we found no measured one for a metal's passage through a known opening. Against related measurements, mostly on supported sheets or bulk crystals, r²SCAN+rVV10 missed two of our marks. Taking a top under the free atom's energy plus 0.3 eV as passable, it gave 4 of 5 reported outcomes (3 of them inferred with DFT's help), but not the only one that was blocked, Au at bilayer silica. For K on graphene it gave a binding 46% (0.46 eV) stronger, and a height just over 7% lower, than those on graphite, against marks of 25% and 7%. It met our marks on 6 bond lengths in graphene's holes (1.2% off on average; 4 are EXAFS fits of N-doped carbon powders) and on adatoms' sites and magnetism (5 of 6 right, but not Co's site).", "known_errors": "The search can miss a lower path or minimum. A second one, with other random starts and twice the effort, moved 5 of 58 random cases' barriers by over 0.1 eV: one down by 0.4 eV (53%), and four up by 8 to 14%. Another learned potential led DFT to a barrier over 0.1 eV lower in 2 of 27 (by 4 to 5%), and to such a deeper minimum in 1 of 28 (by 7% of its binding). Cells about twice as large moved 10 barriers by 0.05 eV on average (1.5% of their mean, but 45% of the smallest), and their binding energies by up to 7%, though the cases that depend most on the k-mesh weren't among them. In 4 cases VASP, on the same structures, differed by up to 0.02 eV in the barrier (at most 8%) and up to 0.13 eV in the binding energy (29% of that one).", "definitions": "A minimum counts if the guest has pulled none of the sheet's atoms from its place and lies within 3.2 Å of the defect's axis, or else only where no other was found. A landing is the lowest such one that an atom dropped from that side relaxed into, which can lie within the sheet, or at which the proposed paths stopped at over 2.1 Å from the middle on that side, if the way from there has the same top. A barrier is the path's top over that landing, so it leaves out the energy to get away again afterwards. The binding energy is the free atom's and the empty sheet's, less that of the deepest minimum that counts, which needn't lie on the path. A height is over the sheet's middle plane, as that lies about the atom. The solid metal is hcp Hf.", "empty_sheet": {"cell": "Mo26S51", "unstrained_lattice_constant_A": 3.172, "faces_are_alike": false, "widest_straight_channel_radius_to_the_nuclei_A": 1.73, "cell_moment_muB": {"r²SCAN+rVV10": 0.0, "HSE06+rVV10": 0.0, "rev-vdW-DF2": 0.0, "RPBE": 0.0}, "highest_filled_and_lowest_empty_level_from_the_upper_vacuum_eV": {"r²SCAN+rVV10": [-5.88, -4.88], "HSE06+rVV10": [-6.18, -4.74]}, "about": "This is the lowest form that was found from starts near the plain cut. One whose atoms have hopped to other sites could be lower.", "largest_move_as_the_opening_relaxed_A": 2.43, "rebuilt": "Its lowest form that was found, which is used here, has moved one S from a height of -1.6 to 0.8 Å."}, "free_atom_moment_muB": {"r²SCAN+rVV10": 2.0, "HSE06+rVV10": 2.0, "rev-vdW-DF2": 2.0, "RPBE": 2.0}, "outcome": "From above the atom relaxes as far as it does from below, so no barrier was found on the way in. What holds it back is the depth of its minimum. From below, another drop stopped further out, at a height of -2.5 Å and 3.4 eV higher in r²SCAN+rVV10, and the hop in from there wasn't climbed. In r²SCAN+rVV10 the opening holds the atom 6.0 eV more tightly than the perfect sheet does, so getting away costs more than passing.", "energies": {"barrier_from_above_eV": {"r²SCAN+rVV10": 0.0}, "barrier_from_below_eV": {"r²SCAN+rVV10": 0.0}, "binding_energy_eV": {"r²SCAN+rVV10": 8.77, "HSE06+rVV10": 8.93, "rev-vdW-DF2": 8.42, "RPBE": 7.7}, "deepest_minimum_over_the_solid_metal_eV": {"r²SCAN+rVV10": -2.08}, "deepest_minimum_over_an_adatom_on_the_perfect_sheet_eV": {"r²SCAN+rVV10": -5.97, "HSE06+rVV10": -6.3, "rev-vdW-DF2": -5.8, "RPBE": -5.76}}, "agreement": {"binding_energy": "The 4 functionals span 1.23 eV (14% of r²SCAN+rVV10's value), and agree on the sign."}, "landing_from_above": {"height_A": -0.15, "nearest_neighbours_A": {"S": [2.41, 2.43, 2.44], "Mo": [3.02, 3.08, 3.14, 3.16, 3.25, 3.28]}, "guest_hirshfeld_moment_muB": 0.27, "guest_bader_charge_e": 1.67, "largest_move_of_a_sheet_atom_A": 0.78, "cell_moment_muB": {"r²SCAN+rVV10": 2.0, "HSE06+rVV10": 2.0, "rev-vdW-DF2": 2.0, "RPBE": 2.0}, "highest_filled_and_lowest_empty_level_from_the_upper_vacuum_eV": {"r²SCAN+rVV10": [-5.97, -5.66], "HSE06+rVV10": [-6.25, -5.54]}}, "landing_from_below": {"height_A": -0.17, "nearest_neighbours_A": {"S": [2.42, 2.42, 2.43], "Mo": [3.13, 3.14, 3.14, 3.14, 3.18, 3.18]}, "guest_hirshfeld_moment_muB": 0.25, "guest_bader_charge_e": 1.65, "largest_move_of_a_sheet_atom_A": 0.82, "cell_moment_muB": {"r²SCAN+rVV10": 2.0, "HSE06+rVV10": 2.0, "rev-vdW-DF2": 2.0, "RPBE": 2.0}, "highest_filled_and_lowest_empty_level_from_the_upper_vacuum_eV": {"r²SCAN+rVV10": [-5.95, -5.63], "HSE06+rVV10": [-6.18, -5.6]}}, "structures": {"about": "Cartesian positions in Å, from r²SCAN+rVV10, of the guest and of 24 of the sheet's atoms about its way.", "cell": [[14.276, 8.242, 0.0], [-14.276, 8.242, 0.0], [0.0, 0.0, 17.0]], "empty": ["Mo 3.17 0.05 -0.02", "S 4.70 -0.86 1.54", "S 4.72 -0.91 -1.57", "S -3.02 1.74 1.44", "S -3.20 1.85 -1.69", "S 1.18 -0.68 0.83", "Mo -1.60 2.76 -0.19", "S 0.07 1.60 -1.20", "S -1.56 4.50 1.46", "Mo 1.65 2.79 -0.08", "S 3.13 1.86 1.53", "S 3.20 1.80 -1.61", "Mo -1.59 -2.82 -0.08", "S -0.04 -3.64 1.53", "S 0.04 -3.67 -1.61", "Mo 1.54 -2.77 -0.02", "S 3.09 -3.64 1.54", "S 3.15 -3.63 -1.57", "S -3.16 -3.64 1.51", "S -3.14 -3.70 -1.62", "S -4.68 -0.89 1.46", "S -4.79 -0.90 -1.66", "Mo -3.19 0.00 -0.19", "S -1.35 -0.86 -1.20"], "landing_from_above": ["Hf -0.11 -0.04 -0.15", "Mo 3.14 0.02 0.03", "S 4.71 -0.86 1.59", "S 4.69 -0.92 -1.53", "S -3.01 1.73 1.44", "S -3.20 1.84 -1.67", "S 1.46 -0.85 1.54", "Mo -1.58 2.73 -0.16", "S 0.06 1.83 -1.68", "S -1.55 4.49 1.47", "Mo 1.60 2.76 -0.10", "S 3.12 1.86 1.52", "S 3.18 1.78 -1.58", "Mo -1.60 -2.73 -0.14", "S -0.07 -3.61 1.50", "S 0.05 -3.64 -1.60", "Mo 1.56 -2.73 0.02", "S 3.10 -3.65 1.58", "S 3.14 -3.61 -1.53", "S -3.14 -3.60 1.47", "S -3.16 -3.70 -1.66", "S -4.64 -0.91 1.45", "S -4.77 -0.90 -1.67", "Mo -3.13 -0.02 -0.18", "S -1.60 -0.99 -1.80"], "landing_from_below": ["Hf -0.01 0.00 -0.16", "Mo 3.13 0.00 0.03", "S 4.71 -0.87 1.59", "S 4.68 -0.92 -1.53", "S -3.01 1.74 1.43", "S -3.20 1.85 -1.68", "S 1.47 -0.85 1.58", "Mo -1.57 2.72 -0.18", "S 0.06 1.85 -1.73", "S -1.54 4.48 1.45", "Mo 1.59 2.76 -0.12", "S 3.10 1.86 1.51", "S 3.17 1.77 -1.59", "Mo -1.59 -2.75 -0.12", "S -0.06 -3.62 1.51", "S 0.05 -3.63 -1.59", "Mo 1.56 -2.71 0.03", "S 3.11 -3.65 1.59", "S 3.14 -3.60 -1.53", "S -3.14 -3.61 1.48", "S -3.15 -3.70 -1.65", "S -4.65 -0.90 1.45", "S -4.77 -0.90 -1.66", "Mo -3.14 -0.01 -0.18", "S -1.57 -0.97 -1.73"]}, "run_times": ["relaxation with r²SCAN+rVV10 in our DFT code (3 atoms): 6 s on 8 vCPUs (AMD EPYC).", "starting structures, relaxed by the learned potential PET-MAD-S 1.6 (77 atoms): 66 s on 4 vCPUs (AMD EPYC).", "r²SCAN+rVV10 relaxations in our DFT code, with searches for lower electronic states, 31 runs (77 to 78 atoms): 94 to 871 s each on 16 vCPUs (AMD EPYC, Intel Xeon 6975P-C).", "a search for resting places and paths, by the learned potential PET-MAD-S 1.6 (78 atoms): 222 s on 8 vCPUs (Intel Xeon).", "single points in our DFT code, with searches for lower electronic states, by r²SCAN+rVV10, rev-vdW-DF2, RPBE, 5 runs (1 to 78 atoms): 75 to 1,424 s each on 16 vCPUs (AMD EPYC, AMD EPYC 9755).", "HSE06+rVV10 single point in our DFT code, started from r²SCAN+rVV10's, with searches for lower electronic states, 4 runs (1 to 78 atoms): 18 to 110 s each on one H200.", "r²SCAN+rVV10 relaxation of the solid metal in our DFT code (2 atoms): 29 s on 8 vCPUs (AMD EPYC)."]}